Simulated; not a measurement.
{"formula": "Sr3GeO5", "space_group": "P4/ncc", "property": "point defect", "of": {"defect": "As on Ge's site"}, "method": {"name": "HSE06 supercell at one k-point, with the atoms held where r²SCAN left them after a search in PBEsol, and corrected for its size", "program": "VASP 6.6.1, with our DFT code for the band gap and the permittivities, and pydefect 0.10.1 for the correction"}, "notes": ["Charges from +1 to −1 were calculated, in a supercell of 72 atoms whose images lie 10.0 Å apart. There, at one mean-value k-point, away from Γ, VASP relaxed eight defect structures with PBEsol, and then, with r²SCAN, the best at each charge that the defect held. A relaxation stops, often at its first step in the second functional, once it is predicted to gain under 4 meV more in the first or 8 meV in the second, and that gain is counted. One that runs out of steps may have up to 50 meV left. The size correction (after Kumagai and Oba) uses a static permittivity of 11.0 to 14.0 by axis.", "Only the nearest neighbours are listed, so longer bonds may be left out.", "The remaining notes are on the crystal's structure and ground state.", "The gap in r²SCAN is typically 20 to 30% too narrow, by our tests."], "caution": "Some of these results are doubtful; see the notes after them.", "structure": {"origin_choice": 2, "cell": {"a": 7.074, "c": 11.116}, "sites": [["Sr", "4c", 0.25, 0.25, 0.0114], ["Sr", "8f", 0.0558, 0.9442, 0.25], ["Ge", "4b", 0.75, 0.25, 0], ["O", "4c", 0.25, 0.25, 0.2921], ["O", "16g", 0.0755, 0.663, 0.4023]], "relaxed_in": "r²SCAN", "starting_structure": "a calculated one from the Alexandria database"}, "values": {"host_band_gap_eV": 4.62, "stable_charges": [1, -1], "transition_levels": [{"charges": "+1/-1", "above_valence_band_eV": 3.24, "below_conduction_band_eV": 1.39}]}, "ground_state": {"method": "r²SCAN", "program": "our DFT code", "energy_above_hull_meV_per_atom": 6, "magnetic_order": "none"}, "notes_on_the_results": {"notes": ["VASP then ran HSE06 on three of the defect's structures and on the perfect cell, with the atoms held. Those are the states that were stable in r²SCAN or might become so, and the hybrid hasn't tested any other charge. The valence-band top is the perfect cell's highest level, moved by r²SCAN's step from its k-point to the true top, and the gap of 4.6 eV is HSE06's by our DFT code.", "As the Fermi level rises through the gap, the defect's charge goes from +1 to −1. (+1/−1) lies 3.24 eV above the valence-band top and 1.39 eV below the conduction-band bottom. It takes more than one electron at once (negative U), and there the charge 0 lies 0.45 eV higher.", "Counting from the valence-band top, the study from r²SCAN's energies, in the same gap, has (+1/−1) at 3.16 eV.", "At a charge of +1, it has 4 O at 1.70 Å, where Ge had 4 O at 1.76 Å. At a charge of −1, it has 4 O at 1.82 to 2.00 Å, where Ge had 4 O at 1.76 Å, and lies 0.4 Å off the site, and one O atom has moved 0.9 Å off its site.", "HSE06 often makes so wide a gap too narrow, by a few tenths of an eV or, in the widest, by over 2 eV, so levels may lie further from one edge or both than is given, and one just inside the true gap may be missed."], "on_the_method": {"known_error": "Twenty donors' levels were 0.13 eV from measured ones on average, but the eight deeper than 0.1 eV were 0.3 off and the worst 1.2."}}, "run_times": {"this_property": ["Our DFT code, r²SCAN single point (36 atoms, 16 k-points): 12 s on 4 vCPUs (Intel Xeon).", "Our DFT code, HSE06 single point with band energies (36 atoms, 18 k-points, bands at 1 k-point): 2.5 min on 16 vCPUs (Intel Xeon).", "Our DFT code, r²SCAN single point with band energies (36 atoms, 32 k-points, bands at 4 k-points): 21 s on 4 vCPUs (Intel Xeon).", "Our DFT code, r²SCAN DFPT Γ-point phonons, permittivity and Born charges with their ground state (36 atoms, 16 k-points, further k-points of its own for the field's response): 1.8 min on 16 vCPUs (AMD EPYC).", "pydefect, finite-size charge corrections, 9 runs: 2 to 3 s each on 4 vCPUs, summing to 21 s.", "Its runs, timed or not, include those on the perfect crystal, and the semilocal search for the defect's structures."]}}